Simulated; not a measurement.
{"formula": "La3Sn7", "space_group": "Cmmm", "property": "surface energy and work function", "of": {"face": "(0 0 1)", "terminations": ["5 Sn, with La3Sn2 at 2.35 Å beneath it as cut", "La3Sn2, with 5 Sn at 2.35 Å beneath it as cut"]}, "method": {"name": "r²SCAN on a slab", "program": "dft", "known_error": "In our r²SCAN tests, work functions were 0.2 eV too low on average and up to 0.7 (37 faces of 16 crystals), and five elements' mean surface energies within 21% of measurement; compounds' are untested."}, "notes": ["The surface stress is rough: in our test on one face of a metal, it went from 0.8 to 1.9 N/m with the mesh and the thickness.", "The cut breaks 19.5 La–Sn (3.28 to 3.62 Å) and 9.8 Sn–Sn (3.28 to 3.42 Å) bonds per nm², for the two new faces together.", "The slab's two sides differ, so its energy and stress are their means, and any pair of numbers is in the order of the terminations.", "The slab is bare and stoichiometric. A learned potential (PET-OMat) chose its cut and starting positions, from which r²SCAN relaxed it, with its middle held. A reconstruction may have been missed, and no other thickness was tried.", "The values leave out spin–orbit coupling."], "structure": {"cell": {"a": 4.582, "b": 26.847, "c": 4.692}, "sites": [["La", "2a", 0, 0, 0], ["La", "4i", 0, 0.183, 0], ["Sn", "2c", 0.5, 0, 0.5], ["Sn", "4i", 0, 0.4072, 0], ["Sn", "4j", 0, 0.0939, 0.5], ["Sn", "4j", 0, 0.2858, 0.5]], "relaxed_in": "r²SCAN", "starting_structure": "a measured one from the Crystallography Open Database", "slab": {"atoms": 30, "thickness_A": 14.1, "surface_cell": {"a": 4.58, "b": 13.62, "gamma": 99.7}}}, "values": {"mean_surface_energy_J_per_m2": 0.9, "work_function_eV": [4.54, 3.04], "mean_tensile_surface_stress_averaged_over_directions_N_per_m": 0.7, "outer_atoms_move_out_from_slab_middle_A": [{"Sn": {"least": -0.03, "greatest": 0.26}}, {"La": -0.14, "Sn": -0.06}]}, "ground_state": {"method": "r²SCAN", "program": "dft", "energy_above_hull_meV_per_atom": 1, "magnetic_order": "none"}, "notes_on_the_results": {"notes": ["Another cut of this face gives 0.91 J/m², as the mean of its two sides."]}, "run_times": {"this_property": ["The learned potential PET-OMat, first guess at the structure, which DFT may not use (10 atoms): 10 s on 4 vCPUs (AMD EPYC).", "The learned potential PET-OMat, screening and relaxations of candidate slabs, 3 runs (at most 112 atoms): from 23 s (1 face) to 3.4 min (14 faces) on 16 vCPUs (Intel Xeon), summing to 4.2 min.", "r²SCAN relaxation in a fixed cell, 4 runs (cell with vacuum): from 17 s (10 atoms, 64 k-points, 5 steps) to 2.3 min (30 atoms, 24 k-points, 7 steps) on 16 vCPUs (AMD EPYC), summing to 5.3 min.", "r²SCAN single point, 6 runs: from 21 s (10 atoms, 720 k-points) to 1.8 min (30 atoms, 48 k-points, cell with vacuum) on 16 vCPUs (AMD EPYC), summing to 5.5 min.", "r²SCAN single point (10 atoms, 144 k-points, cell with vacuum): 44 s on 4 vCPUs (AMD EPYC).", "Together these used 4.0 vCPU-hours.", "These runs were for 4 cuts of its faces together."]}}